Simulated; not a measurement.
{"formula": "Cu3Mg(OH)6Cl2", "space_group": "P-3m1", "property": "magnetic ground state among collinear orders", "method": {"name": "r²SCAN+U+rVV10 (U = 3 eV on Cu)", "program": "dft", "known_error": "It can choose the wrong order, or give one to a crystal that really has none, and on three antiferromagnets of divalent Cu in our tests, r²SCAN with a U made the strongest coupling 1.3 to 1.9 times the measured one. Its competing phases and elements may have used one too. Put on one zero, their energies agreed within 0.13 meV per atom in nine of ten, but about one magnetic run in fifty ended in another state."}, "notes": ["The moments are spins alone, and a site's is that within a sphere whose radius is about 0.4 of its atom's shortest bond.", "In our tests on ten oxides and oxychlorides of divalent Cu, the gap in r²SCAN with a U missed measured ones by 0.4 eV on average, and was from 1.0 too narrow to 0.4 too wide."], "caution": "Some of these results are doubtful; see the notes after them.", "structure": {"cell": {"a": 6.21, "c": 5.693}, "sites": [["Cu", "3e", 0.5, 0, 0], ["Mg", "1a", 0, 0, 0], ["O", "6i", 0.175, 0.825, 0.1597], ["H", "6i", 0.1993, 0.8007, 0.3243], ["Cl", "2d", "1/3", "2/3", 0.6329]], "relaxed_in": "r²SCAN+U+rVV10 (U = 3 eV on Cu)", "starting_structure": "a measured one from the Crystallography Open Database"}, "values": {"magnetic_order": "ferromagnetic", "kind_of_order_is_decided_in_this_method": false, "net_moment_μB_per_formula_unit": 3.0, "magnetisation_T": 0.18, "site_moments_μB": {"Cu": 0.72, "O": 0.06}, "list_of_orders": [{"order": "parallel spins", "energy_meV_per_magnetic_atom": 0}, {"order": "spins opposed in none of the Cu–Cu pairs at 3.10 Å, none at 5.38 Å and all at 5.69 Å", "energy_meV_per_magnetic_atom": 0.0}, {"order": "spins opposed in 1/3 of the Cu–Cu pairs at 3.10 Å, 2/3 at 5.38 Å and none at 5.69 Å", "energy_meV_per_magnetic_atom": 1.5}, {"order": "spins opposed in 2/3 of the Cu–Cu pairs at 3.10 Å, 1/3 at 5.38 Å and all at 5.69 Å", "energy_meV_per_magnetic_atom": 3.7}]}, "measured": ["The measured magnetic order is ferromagnetic, at low temperature (quoted by Malcherek et al., Acta Crystallographica Section B, 2018).", "A real order can be non-collinear, or repeat over a longer distance than any of the few arrangements that are calculated."], "ground_state": {"method": "r²SCAN+U+rVV10", "program": "dft", "energy_above_hull_meV_per_atom": 0}, "notes_on_the_results": {"notes": ["By their coarse meshes of k-points, the list's energies can be several meV off.", "The magnetic order is undecided, since the lowest states are too close to rank with confidence. One of them has opposed spins and no net moment, and the values are for another.", "This is the lowest state found from eight collinear starts. The list's distances and energies, per Cu, are from rougher runs with fewer k-points, on the structure relaxed from parallel spins. With the full k-points, and relaxed only where that promised a gain, the best other state lies within 0.1 meV per Cu of it. In the rougher runs, an opposed order at +1.5 meV per Cu has a gap in r²SCAN+U+rVV10 that is 0.22 eV wider than parallel spins'. The list leaves out further states, from +3.7 up.", "The electrons with a U may settle in several states, and this is the lowest that a search found in this cell."]}}